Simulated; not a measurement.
{"formula": "ZrMnGa", "space_group": "Imma", "property": "magnetic ordering temperature, exchange couplings and magnons", "method": {"name": "r²SCAN linear response, with a classical Monte Carlo", "program": "The DFT code and UppASD 6.0.2"}, "notes": ["The spins are turned slightly, with all the electrons free to relax, and the energy is mapped on E = −Σ J e·e over pairs of unit vectors, so a positive J favours parallel spins.", "The model leaves out anisotropy, which can hold a collinear order against a small gain.", "The Curie–Weiss temperature is much rougher than an ordering temperature, and can have the wrong sign where couplings compete.", "A coupling's neighbours are the number of such pairs that an atom of its first site has, on average.", "The remaining notes are on the crystal's structure and ground state.", "r²SCAN can give a metal moments that are too large, or that the real one lacks, and can choose the wrong order.", "r²SCAN's large moments on Mn made several metals' volumes over 5% too large in our tests."], "caution": "Some of these results are doubtful; see the notes after them.", "structure": {"cell": {"a": 5.3, "b": 5.292, "c": 7.293}, "sites": [["Zr", "4e", 0, 0.25, 0.6231], ["Mn", "4c", 0.25, 0.25, 0.25], ["Ga", "4a", 0, 0, 0]], "relaxed_in": "r²SCAN", "starting_structure": "a calculated one from the Alexandria database"}, "values": {"curie_temperature_K": null, "mean_field_temperature_K": null, "curie_weiss_temperature_K": -1010, "model_keeps_the_order": false, "magnon_bandwidth_meV": null, "mean_spins_with_what_they_induce_μB": {"Mn": 2.51}, "chief_couplings": [{"pair": "Mn–Mn", "distance_Å": 2.65, "neighbours": 2, "J_meV": -227.1}, {"pair": "Mn–Mn", "distance_Å": 4.51, "neighbours": 4, "J_meV": 10.4}, {"pair": "Mn–Mn", "distance_Å": 5.23, "neighbours": 4, "J_meV": 17.0}, {"pair": "Mn–Mn", "distance_Å": 5.23, "neighbours": 4, "J_meV": -10.0}, {"pair": "Mn–Mn", "distance_Å": 5.3, "neighbours": 2, "J_meV": 58.2}, {"pair": "Mn–Mn", "distance_Å": 5.3, "neighbours": 2, "J_meV": -1.4}, {"pair": "Mn–Mn", "distance_Å": 6.96, "neighbours": 8, "J_meV": -6.8}, {"pair": "Mn–Mn", "distance_Å": 9.13, "neighbours": 4, "J_meV": 9.6}, {"pair": "Mn–Mn", "distance_Å": 9.13, "neighbours": 4, "J_meV": 6.9}, {"pair": "Mn–Mn", "distance_Å": 9.13, "neighbours": 8, "J_meV": 0.2}]}, "ground_state": {"method": "r²SCAN", "program": "dft", "energy_above_hull_meV_per_atom": 38, "magnetic_order": "ferrimagnetic", "kind_of_order_is_decided_in_this_method": false}, "notes_on_the_results": {"notes": ["In this calculation it is a metal. The moment on Zr (0.81 μB) counts as induced, and not as a spin. Induced moments are by Hirshfeld's partitioning.", "All of one atom's couplings add up to: Mn −261 meV. The model fades them out between 12 and 24 Å, and each sum is of the faded ones, though the chief couplings are given whole.", "Cooled in UppASD, the model ends in a spiral with a period of about 4.9 Å, 500 meV per spin below this order. In that state the Mn–Mn pairs at 2.65 Å that are parallel in this order have a mean cosine of −1.00, and the Mn–Mn pairs at 5.23 Å that are parallel in this order have a mean cosine of +0.12.", "In a classical Monte Carlo (UppASD) the cooled state orders at 1780 K, against 2820 K in mean field. Since that state isn't the collinear order that was calculated, neither of its temperatures is given as a value. Couplings from small turns may not hold so far from the calculated order, so they suggest only that turning some spins would lower it.", "The response is on a k-mesh of 1,000 points, with a smearing of 0.1 eV.", "A metal's distant couplings converge slowly. In our test on 142 metals of up to 16 atoms, by the force theorem, a k-mesh 1.5 times as fine, with the couplings faded out by 36 Å, changed the mean-field temperature by a median 1%. It changed those stiffnesses and magnon speeds that we would give as values by a median 3%, and one in ten by over 14%, and it reversed the order's stability against small turns in 9 of the metals.", "The remaining notes are on the crystal's structure and ground state.", "The magnetic order is undecided, since the lowest states are too close to rank with confidence."]}, "run_times": {"this_property": ["r²SCAN single point (6 atoms, 5×5×5 k-mesh, spin-polarised, light settings): 8 s on 4 vCPUs (AMD EPYC).", "r²SCAN single point with exchange couplings (6 atoms, 10×10×10 k-mesh, spin-polarised): 4.7 min on 8 vCPUs (Intel Xeon).", "UppASD, classical Heisenberg Monte Carlo temperature scan with the model's ground state (2 spins and 1,132 couplings per cell, supercells of some thousands of spins): 8.0 min on 4 vCPUs (AMD EPYC).", "Together these used 70 vCPU-minutes."]}}